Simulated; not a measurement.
{"formula": "BaSr2Fe2O6", "space_group": "I4/mmm", "property": "band gap and magnetic moments under pressure", "method": {"name": "r²SCAN+U (U = 2.5 eV on Fe), from cells of slightly less and more volume with the shape and atoms relaxed, at 0 K", "program": "dft", "known_error": "In our tests of r²SCAN on nine mostly stiff crystals without moments, the gap's dE/d ln V was on average 1.0 eV from the measured one and its dE/dP 7 meV per GPa, though a soft crystal's error per GPa can be many times that, and those tests say nothing of a magnet's slopes."}, "notes": ["The remaining notes are on the crystal's structure and ground state.", "In our tests on oxides, the gap in r²SCAN with a U missed measured ones by 0.5 eV on average, and was about as often too wide as too narrow.", "r²SCAN+U can choose the wrong magnetic order, or give one to a crystal that really has none."], "structure": {"cell": {"a": 3.929, "c": 20.738}, "sites": [["Ba", "2a", 0, 0, 0], ["Sr", "4e", 0, 0, 0.1823], ["Fe", "4e", 0, 0, 0.3912], ["O", "4e", 0, 0, 0.3008], ["O", "8g", 0, 0.5, 0.0915]], "relaxed_in": "r²SCAN+U (U = 2.5 eV on Fe)", "starting_structure": "a calculated one from the Open Quantum Materials Database"}, "values": {"gap_slope_with_pressure_meV_per_GPa": -12.1, "gap_slope_with_log_volume_eV": 1.4, "least_direct_gap_slope_with_log_volume_eV": -1.23, "log_moment_slope_with_log_volume": 0.15, "hydrostatic_bulk_modulus_GPa": 116}, "ground_state": {"method": "r²SCAN+U", "program": "dft", "energy_above_hull_meV_per_atom": 29, "band_gap_eV": 1.97, "magnetic_order": "antiferromagnetic"}, "notes_on_the_results": {"notes": ["With 2% less and more volume (steps of 0.02 in ln V), and the shape and atoms relaxed, in the same magnetic order, the pressure changes by +2.42 and −2.21 GPa, which is a bulk modulus of 116 GPa. Each 1% of volume changes a by 0.34% and c by 0.33%.", "The r²SCAN+U gap changes by −29 meV when squeezed and by +26 meV when stretched, so dE/d ln V is 1.40 eV and dE/dP is −12.1 meV per GPa.", "The least direct gap changes by +26 meV when squeezed and by −23 meV when stretched, so its dE/d ln V is −1.23 eV and its dE/dP is 10.6 meV per GPa.", "The integral of the spin density's size, which is 0.82 μB per atom, changes by −0.31% when squeezed and by +0.30% when stretched, so d ln m/d ln V is 0.15."]}, "run_times": {"this_property": ["r²SCAN+U relaxation in a fixed cell, 6 runs (22 atoms, 128 k-points, spin-polarised): from 17 s (2 steps) to 2.1 min (5 steps) on 16 vCPUs (AMD EPYC), summing to 4.5 min.", "r²SCAN+U single point with band energies, 3 runs (22 atoms, 128 k-points, bands at 28 k-points, spin-polarised): 15 to 22 s each on 16 vCPUs (AMD EPYC), summing to 57 s.", "Together these used 88 vCPU-minutes."]}}